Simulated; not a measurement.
{"fragment": "CH2", "formula": "CH2", "face": "HfSi(210)", "about": "Part of a network of reactions for the thermal atomic layer deposition of HfSi on itself. The slab was cut from the crystal at rev-vdW-DF2's lattice (a = 6.878, b = 3.778, c = 5.234 Å), and is 6.0 Å thick, with its lowest 42% of atoms held and Si outermost. In rev-vdW-DF2 it had the lowest surface energy of 39 endings of 9 low-index faces that aren't polar, each in its smallest cell, at chemical potentials midway between those of the film's equilibria with its two neighbouring solids. In rev-vdW-DF2's tests of this slab with Cl, CO and an adatom, a finer k-mesh than the energies' moved an energy of adsorption by up to 0.004 eV (0.2%), a wider cell (where the site was the same) by 0.009 eV (0.5%), and more held layers by 0.07 eV (4.1%), where the percentages are of those energies' mean size.", "method": "Plane-wave PAW DFT. rev-vdW-DF2 made the structures and vibrations, from starts that learned potentials proposed, and r²SCAN+rVV10, optB88-vdW and RPBE are single points on those structures. optB88-vdW is close kin to rev-vdW-DF2, so their agreement shows little, and RPBE has no dispersion, so it binds large fragments too weakly. A star marks what is adsorbed. Each fragment is alone in its cell on a clean face, where a film that grows is crowded and rough. Energies are electronic, with no zero-point energy unless they say so. The slab is Hf24Si24, with its lowest 20 atoms held, in a cell of 1.07 nm² by 22.5 Å, with a dipole correction. Its k-mesh is 2×2 shifted for structures and 3×3 for energies, which are extrapolated from a Gaussian smearing of 0.2 eV. Each energy had a search for lower electronic states. rev-vdW-DF2's also tested for a magnet, and the other methods have spin only where it found one. Free molecules and solids were relaxed in rev-vdW-DF2 too, in cells and meshes of their own, and each method has one cutoff for them and the slab. Atoms count as bonded within 1.22 times the sum of their covalent radii plus 0.1 Å, and hollows of different stacking aren't told apart. Wavenumbers are with the slab held still, so by the reduced mass the stretch of a bond to one of its atoms is too low, by up to about half where that atom is much the lighter.", "search": "The learned potential PET-MAD relaxed 32 starts, which were made by docking it at random sites. It then tried 16 changes to the lowest. Another learned potential relaxed 96 more starts. DFT relaxed 3 of the proposed structures.", "known_errors": ["Against 9 binding energies of H, O and small molecules on Ru, Rh and Ir, derived from measurements, the mean absolute error was 0.33 eV (29% of the mean size) in rev-vdW-DF2, 0.49 (43%) in r²SCAN+rVV10, 0.33 (29%) in optB88-vdW and 0.29 (25%) in RPBE. In rev-vdW-DF2, all of them were too strong. RPBE's error is mostly that of NH₃ and two alkanes, which it binds too weakly or not at all. In rev-vdW-DF2, 7 differences between them of over 0.2 eV (0.61 on average) were 25% off, and 100% had the right sign. So rev-vdW-DF2 missed our pass mark (0.2 eV and 25%, with differences under 50% off and 85% right in sign). Trends between faces are barely tested. No measured case had a halogen, a precursor or a large ligand, or was on Mo or a compound.", "A random 75 early fragments were searched again, about three times as hard and from another seed. In rev-vdW-DF2 that found a state over 0.1 eV lower (3% of a mean formation energy) in 6 of them, by at most 0.8 eV. The larger ones among them had had about 50 to 65 starts on PET-MAD, where later ones have 112."], "formation_energy_eV": {"reaction": "CH4(g) → CH2* + H2(g)", "rev-vdW-DF2": 0.56, "r²SCAN+rVV10": 0.6, "optB88-vdW": 0.58, "RPBE": 1.07, "range": "0.51 eV, 73% of their mean size (0.04 eV without RPBE)", "signs": "agree"}, "in_rev-vdW-DF2": {"bonded": "C to 2 Hf and 1 Si", "bonds_to_the_slab_Å": {"C1–Si(s)": [1.91], "C1–Hf(s)": [2.33, 2.4]}, "own_bonds_Å": {"C1–H2": 1.11, "C1–H3": 1.12}, "bader_charge_e": -1.2, "bader_charges_e": {"C1": -1.25, "H2": 0.04, "H3": 0.0}, "work_function_eV": {"clean": 4.4, "with_it": 4.21}, "d_band_centre_of_the_bonded_atoms_when_clean_eV": 1.42, "largest_move_of_a_slab_atom_Å": 0.24, "wavenumbers_cm-1": "286 342 349 528 638 722 1301 2808 2883", "poses_and_their_eV_above_it_on_the_structures_mesh": [["C to 2 Hf and 1 Si", 0.0], ["C to 2 Hf and 1 Si; H to 1 Hf", 0.25], ["C to 1 Hf and 1 Si", 0.39]], "structure_Å": "C1 0.00 0.00 0.96; H2 0.86 -0.46 1.49; H3 -0.82 0.00 1.72; Hf(s) 1.02 -1.22 -0.84; Hf(s) -1.87 0.13 -0.42; Si(s) 0.38 1.65 0.09"}, "run_times": ["a search for a fragment's poses with the learned potential PET-MAD (51 atoms): 68 s on 16 vCPUs (AMD EPYC).", "relaxations with a learned potential, and not DFT (51 atoms): 12 s on one shared H100.", "rev-vdW-DF2 relaxation of a slab, 4 runs (48 to 51 atoms): 54 to 243 s each on 16 vCPUs (AMD EPYC, Intel Xeon).", "rev-vdW-DF2 single point on a slab, with a search for lower electronic states, 3 runs (48 to 51 atoms): 25 to 248 s each on 16 vCPUs (AMD EPYC, Intel Xeon).", "r²SCAN+rVV10 single point on a slab, with a search for lower electronic states, 2 runs (48 to 51 atoms): 90 to 114 s each on 16 vCPUs (AMD EPYC).", "optB88-vdW single point on a slab, with a search for lower electronic states, 2 runs (48 to 51 atoms): 30 to 50 s each on 16 vCPUs (AMD EPYC).", "RPBE single point on a slab, with a search for lower electronic states, 2 runs (48 to 51 atoms): 24 to 37 s each on 16 vCPUs (AMD EPYC, Intel Xeon).", "rev-vdW-DF2 force constants of an adsorbate by finite differences in the DFT code (51 atoms): 203 s on 16 vCPUs (AMD EPYC)."]}